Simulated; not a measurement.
{"formula": "Fe2TaIn", "space_group": "Fm-3m", "property": "orbital make-up of the electronic states", "method": {"name": "r²SCAN, with Löwdin's projections of the states", "program": "our DFT code", "known_error": "In our tests on 61 crystals, our DFT code and VASP agreed within 0.05 eV on a centre and 1 point on a share nine times in ten, but another choice of orbitals often changes a share by 10 to 60% of itself, and typically moves a centre by 0.1 eV, or by 0.3 for an early metal's d and 0.7 for a metal's p."}, "notes": ["Our DFT code projects the states on free atoms' orbitals, made orthogonal by Löwdin's method, and our own script averages over energy, so counts and shares are approximate.", "A shell's centre is the mean energy of the middle 80% of its filled states, over all its element's atoms, and its marks are the means around their 10% and 90% points. Its count includes its share of the bonds, so a formally empty shell has one too.", "Energies are from the Fermi level, and states are counted down to −12 eV, or −17 for Ta 5d, In 5s and In 5p. A shell may have gaps between its marks, so its centre is a mean and needn't be a level. Weight in a distant band can pull a mark far out, and the centre too.", "Densities of states are of both spins, and are converged to about 5%, except beside narrow peaks and in dips. Those at the Fermi level are averaged over about 0.1 eV, so beside a steep edge they take in its tail.", "The rest of the states lies in shells that aren't named, such as most elements' outer s, or in no orbital, as between the atoms. Most metals' empty p shells aren't projected on, so their neighbours' counts and shares take in part of that weight.", "These states are calculated without spin–orbit coupling, which would split In 5p and Ta 5d.", "The remaining notes are on the crystal's structure and ground state.", "r²SCAN puts the magnetic metals Cr, Fe and Co too low in energy beside many of their compounds, so one that has been made can seem unstable, most of all where that element is among its competing phases.", "r²SCAN can give a metal moments that are too large, or that the real one lacks, and can choose the wrong order."], "caution": "The crystal's structure or ground state is in some doubt; see the notes after the results.", "values": {"filled_shells": {"Fe 3d": {"electrons_per_atom": 6.8, "centre_eV": -2.17, "lower_mark_eV": -3.8, "upper_mark_eV": -0.6}, "Ta 5d": {"electrons_per_atom": 4.2, "centre_eV": -2.23, "lower_mark_eV": -5.1, "upper_mark_eV": -0.7}, "In 5s": {"electrons_per_atom": 1.1, "centre_eV": -7.0, "lower_mark_eV": -8.7, "upper_mark_eV": -3.6}, "In 5p": {"electrons_per_atom": 2.7, "centre_eV": -3.36, "lower_mark_eV": -6.0, "upper_mark_eV": -1.1}}, "states_at_the_fermi_level_per_eV_per_atom": 0.36, "mean_states_per_eV_per_atom_in_ranges_from_the_fermi_level": {"−1.5 to 0 eV": 1.22, "−0.3 to 0 eV": 0.43, "0 to 0.3 eV": 0.34, "0 to 1.5 eV": 0.46}, "shares_at_the_fermi_level_percent": {"Fe 3d": 72, "Ta 5d": 13, "In 5p": 8, "In 5s": 1, "the rest": 7}, "states_at_the_fermi_level_per_eV_per_atom_of_its_element": {"Fe 3d": 0.52, "Ta 5d": 0.18, "In 5s": 0.01, "In 5p": 0.11}}, "structure": {"cell": {"a": 6.215}, "sites": [["Fe", "8c", 0.25, 0.25, 0.25], ["Ta", "4a", 0, 0, 0], ["In", "4b", 0.5, 0.5, 0.5]], "relaxed_in": "r²SCAN", "starting_structure": "a calculated one from the Open Quantum Materials Database"}, "ground_state": {"method": "r²SCAN", "program": "our DFT code", "energy_above_hull_meV_per_atom": 101, "magnetic_order": "antiferromagnetic"}, "notes_on_the_results": {"notes": ["Within 1.5 eV of the Fermi level the density of states, per eV and atom and averaged over about 0.1 eV, is highest (1.90) at −1.45 eV. It stays above half of that from −1.63 to −0.38 eV, which reaches beyond those 1.5 eV. Within 1.5 eV of the Fermi level it is lowest (0.32) at +0.10 eV.", "The remaining notes are on the crystal's structure and ground state.", "In its magnetic order, a distortion strains the crystal by up to 0.9%, which is averaged out in the structure that is given."]}, "run_times": {"this_property": ["Our DFT code, r²SCAN single point with density of states (8 atoms, 384 k-points, 2,475-point k-mesh for the density of states, spin-polarised): 39 s on 16 vCPUs (Intel Xeon)."]}}